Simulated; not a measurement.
{"formula": "YNiPuO6", "space_group": "P-31c", "property": "refractive index and optical absorption", "method": {"name": "r²SCAN+U by independent particles, moved to HSE06's gap, without excitons, local fields, phonons or spin–orbit coupling", "program": "dft", "known_error": "We have no test on magnets, and in our tests on 54 other crystals with direct gaps over 1.2 eV, it missed the refractive index measured below the gap by 3% on average."}, "notes": ["In a magnet one shift for all transitions is crude, and those within an ion's own shell, which colour many such crystals, are missing. With Pu, spin–orbit coupling could lower the edge by anything from almost nothing to about 1.2 eV, and no value from this spectrum is corrected for that. If p, d or f levels of Pu form a band edge, spin–orbit coupling mixes them, which can brighten a weak or forbidden transition, though not one that parity forbids. r²SCAN+U misplaces the f levels of Pu, so the transitions from or to them are unreliable.", "Spin–orbit coupling, which is left out, splits a partly filled f shell, and may change the gap and this spectrum markedly.", "The onsets share the error of HSE06's gap. We have no test on such magnets, and in our tests on four magnetic dioxides of actinides HSE06 missed the measured gap by 0.3 eV on average.", "The remaining notes are on the crystal's structure and ground state.", "A partly filled 5f shell has several states in r²SCAN, and a calculation can end in one that is up to 0.1 eV per atom above the lowest, with another gap and another ranking of the magnetic orders.", "r²SCAN puts the filled 5f levels of plutonium too high and the empty ones too low, so the real gap may be much wider than r²SCAN's, as it was by 1.5 to 2 eV in our tests of three dioxides.", "With spin–orbit coupling a gap in r²SCAN+U is usually too narrow, so it needn't be nearer the real one than the gap without.", "r²SCAN+U can choose the wrong magnetic order, or give one to a crystal that really has none."], "caution": "The crystal's structure or ground state is in some doubt; see the notes after the results.", "values": {"refractive_index_at_long_wavelengths": 2.32, "electronic_permittivity": 5.37, "refractive_index_at_589_nm": 2.5, "refractive_index_at_589_nm_by_polarisation": {"across c": 2.56, "along c": 2.38}, "birefringence_at_long_wavelengths": 0.135, "birefringence_at_589_nm": 0.185, "abbe_number": null, "onset_of_direct_absorption_at_1_per_μm_eV": 2.74, "onset_above_band_gap_eV": 0.06, "onset_of_direct_absorption_at_10_per_μm_eV": 2.87, "direct_absorption_at_589_nm_per_μm": 0, "efficiency_of_an_ideal_solar_cell_0.5_μm_thick_by_direct_absorption_percent": 8.1}, "structure": {"cell": {"a": 5.216, "c": 9.933}, "sites": [["Y", "2b", 0, 0, 0], ["Ni", "2c", "1/3", "2/3", 0.25], ["Pu", "2d", "2/3", "1/3", 0.25], ["O", "12i", 0.0087, 0.3548, 0.6374]], "relaxed_in": "r²SCAN+U (U = 2.4 eV on Ni)", "starting_structure": "a calculated one from the Alexandria database"}, "ground_state": {"method": "r²SCAN+U", "program": "dft", "energy_above_hull_meV_per_atom": 70, "magnetic_order": "antiferromagnetic"}, "notes_on_the_results": {"notes": ["Every transition is moved up by 1.07 eV, which makes the least direct gap 2.69 eV, as in HSE06. That is also its band gap, to within 0.02 eV.", "The transition across r²SCAN+U's least direct gap, at M, is forbidden or nearly so: its Kane energy 2|p|²/m is under 0.01 eV. No transition at that point up to 3.0 eV higher has a mean Kane energy of 1 eV.", "The polarisations' onsets lie close together: their spread, from where one reaches 1 per μm to where all do, is 0.01 eV.", "Up to 10 eV, the mean ε₂, smoothed by 0.1 eV, has 7 peaks, of which the lowest in energy and the most prominent are 3.7 at 3.2 eV, 3.8 at 3.7 eV, 6.3 at 6.7 eV and 5.9 at 7.6 eV.", "The mean index rises by 0.2404 from 656 to 486 nm, for an Abbe number of 6.2, which doesn't count, since the crystal absorbs at or near those wavelengths.", "Sunlight (AM1.5G) offers 4.2 mA/cm² above the band gap of 2.68 eV, of which a film 500 nm thick on a mirror, with no reflection at its front, absorbs 3.7. With only the radiative loss of a perfect absorber with that gap, a film's efficiency would be 8.1%.", "The remaining notes are on the crystal's structure and ground state.", "The ground state's moments on plutonium are the spins alone, without the orbital moments that spin–orbit coupling brings. The real moments on plutonium, and their order, may be quite different, or they may vanish."]}, "run_times": {"this_property": ["HSE06 single point with band energies, 2 runs (18 atoms, 48 k-points, bands at 2 k-points, spin-polarised): 4.0 to 4.5 min each on 16 vCPUs (Intel Xeon).", "PBEsol+U single point, 2 runs (18 atoms, 12 k-points, spin-polarised): 23 to 27 s each on 4 vCPUs (Intel Xeon).", "PBEsol+U search for the lowest filling of the orbitals (18 atoms, 12 k-points, spin-polarised, light settings): 75 s on 4 vCPUs (Intel Xeon).", "r²SCAN+U single point with independent-particle optics, 2 runs (18 atoms, 196 k-points, spin-polarised): 24 s (1 k-point for the optics, 70 empty bands) and 13 min (96 empty bands, k·p interpolation between the k-points) on 16 vCPUs.", "Together these used 5.8 vCPU-hours."]}}